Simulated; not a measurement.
{"step": "cyclo[C(CH2O)CHCHCHCH]* → cyclo[C(CHO)CHCHCHCH]* + H*", "face": "Ir(100)", "about": "Part of a network of reactions for the thermal atomic layer deposition of Ir on itself. The slab was cut from the crystal at rev-vdW-DF2's lattice (a = 3.859 Å), and is 7.7 Å thick, with its lowest 60% of atoms held. In rev-vdW-DF2 its surface energy is 22% above that of the lowest face that was tried, (111). In rev-vdW-DF2's tests of this slab with Cl, CO and an adatom, a finer k-mesh than the energies' moved an energy of adsorption by up to 0.009 eV (0.5%), a wider cell (where the site was the same) by 0.02 eV (0.9%), and more held layers by 0.06 eV (3.3%), where the percentages are of those energies' mean size. This face is as it was cut. A real clean Ir(100) takes on a denser, nearly hexagonal top layer, which many adsorbates undo, and which wasn't calculated.", "method": "Plane-wave PAW DFT in our DFT code. rev-vdW-DF2 made the structures and vibrations, from starts that learned potentials proposed, and r²SCAN+rVV10, optB88-vdW and RPBE are single points on those structures. optB88-vdW is close kin to rev-vdW-DF2, so their agreement shows little, and RPBE has no dispersion, so it binds large fragments too weakly. A star marks what is adsorbed. Each fragment is alone in its cell on a clean face, where a film that grows is crowded and rough. Energies are electronic, with no zero-point energy unless they say so. The slab is Ir80, with its lowest 48 atoms held, in a cell of 1.19 nm² by 25 Å, with a dipole correction. Its k-mesh is 2×2 shifted for structures and 3×3 shifted for energies, which are extrapolated from a Gaussian smearing of 0.2 eV. Each energy had a search for lower electronic states. rev-vdW-DF2's also tested for a magnet, and the other methods have spin only where it found one. Wavenumbers are with the slab held still, so by the reduced mass the stretch of a bond to one of its atoms is too low, by up to about half where that atom is much the lighter. Reactants and products are each at their lowest found, and apart, from runs that aren't among those timed here. Atoms count as bonded within 1.22 times the sum of their covalent radii plus 0.1 Å, and hollows of different stacking aren't told apart.", "search": "The learned potential PET-MAD began 18 scans and 40 guesses with the bonds half made, and refined the lowest, which it also tried at 24 other places. Another learned potential climbed from 32 copies of the lowest tops. DFT tried 1 of the lowest paths, and a lower one may exist. Moves between sites and conformers are taken to be faster than the step. One calculator jumped between all these structures, which is the likely cause of any warning on its trajectory's energy.", "known_errors": ["Against 15 barriers of small molecules on Ru, Rh, Ir and NiAl, derived from measurements (three are those of functionals that match molecular beams, one of them RPBE), the mean absolute error was 0.41 eV (46% of the mean size) in rev-vdW-DF2, 0.50 (55%) in r²SCAN+rVV10, 0.35 (39%) in optB88-vdW and 0.16 (18%) in RPBE. On average rev-vdW-DF2 put the 7 from the gas 0.56 eV (77%) too low, the 5 splittings on the surface 0.29 eV (31%) too low and the 3 recombinations 0.28 eV (22%) too high. In rev-vdW-DF2, 29 differences between them of over 0.2 eV (0.87 on average) were 58% off, and 86% had the right sign. So rev-vdW-DF2 missed our pass mark (0.2 eV and 25%, with differences under 50% off and 85% right in sign). RPBE met it. Trends between faces are barely tested. No measured case had a halogen, a precursor or a large ligand, or was on Mo or a silicide.", "A random 162 steps were searched again on PET-MAD alone, about three times as hard and from another seed. In rev-vdW-DF2 its top was over 0.1 eV lower (about 14% of a typical barrier) in 24, and that much higher in 11. Only 10 of the lower ones were converged saddles that lead to the products, and those were at most 0.5 eV lower.", "As a test of the program alone, VASP made r²SCAN+rVV10 single points on the same structures for 1099 steps of smaller fragments without spin. Its barriers differed from our DFT code's by a mean 0.004 eV (0.6% of their mean size), and by at most 0.03."], "outcome": "The top is a saddle that was converged on DFT's forces, with a negative curvature along its mode. DFT relaxations from its two sides gave the structures before and after it. Those could stop at 0.05 eV/Å, so either may be a shelf and no true minimum.", "top_above_the_reactants_eV": {"rev-vdW-DF2": 0.7, "r²SCAN+rVV10": 0.76, "optB88-vdW": 0.74, "RPBE": 0.68, "range": "0.08 eV, 11% of their mean size (0.06 eV without RPBE)"}, "reaction_energy_eV": {"rev-vdW-DF2": -0.05, "r²SCAN+rVV10": -0.11, "optB88-vdW": 0.01, "RPBE": -0.07, "range": "0.12 eV, of values near zero (0.12 eV without RPBE)", "signs": "too near zero to tell"}, "rates": {"about": "By transition-state theory, at kT/h over the highest in free energy of the top and the two sides, with no tunnelling, diffusion or count of equivalent paths. Where two fragments meet, a constant is per site, and is to be multiplied by both coverages. The adsorbate's atoms vibrate harmonically on a rigid slab, with imaginary modes and those under 50 cm⁻¹ raised to that, which understates the entropy of what is loosely bound.", "°C": [200, 300, 400], "forward": {"rev-vdW-DF2_zero_point_change_to_the_top_eV": -0.19, "rev-vdW-DF2_prefactor_over_the_top_at_300_°C_per_s": "1.2e+13", "log10_rate_constant_per_s": {"rev-vdW-DF2": [7.6, 8.6, 9.3], "r²SCAN+rVV10": [7.0, 8.1, 8.9], "optB88-vdW": [7.1, 8.2, 9.0], "RPBE": [7.8, 8.8, 9.5], "range": [0.8, 0.7, 0.6], "range_without_RPBE": [0.6, 0.5, 0.4]}}, "backward": {"rev-vdW-DF2_zero_point_change_to_the_top_eV": -0.03, "rev-vdW-DF2_prefactor_over_the_top_at_300_°C_per_s": "4.1e+12", "log10_rate_constant_per_s": {"rev-vdW-DF2": [4.9, 6.3, 7.2], "r²SCAN+rVV10": [3.7, 5.3, 6.4], "optB88-vdW": [5.0, 6.4, 7.3], "RPBE": [4.9, 6.3, 7.3], "range": [1.3, 1.1, 0.9], "range_without_RPBE": [1.3, 1.1, 0.9]}}}, "in_rev-vdW-DF2": {"apart": {"cyclo[C(CH2O)CHCHCHCH]*": "O to 2 Ir; C to 2 Ir; C to 1 Ir (×4)", "H*": "H to 2 Ir", "cyclo[C(CHO)CHCHCHCH]*": "O to 1 Ir; C to 1 Ir (×6)"}, "along_the_path": {"before": {"eV_against_the_top_on_the_structures_mesh": -0.25, "parting_C2–H3_Å": 1.12, "bonded": "O to 1 Ir; C to 1 Ir (×5)"}, "top": {"eV_against_the_top_on_the_structures_mesh": 0.0, "parting_C2–H3_Å": 1.57, "bonded": "O to 1 Ir; H to 1 Ir; C to 2 Ir; C to 1 Ir (×4)"}, "after": {"eV_against_the_top_on_the_structures_mesh": -0.67, "parting_C2–H3_Å": 2.65, "bonded": "O to 1 Ir; C to 1 Ir (×6); H to 2 Ir"}}, "at_the_top": {"bonds_to_the_slab_Å": {"O1–Ir(s)": [2.08], "H3–Ir(s)": [1.7], "C5–Ir(s)": [2.44, 2.49], "C6–Ir(s)": [2.14], "C8–Ir(s)": [2.18], "C10–Ir(s)": [2.18], "C12–Ir(s)": [2.11]}, "own_bonds_Å": {"O1–C2": 1.3, "C2–C5": 1.49, "C5–C6": 1.46, "C6–C8": 1.5, "C8–C10": 1.51, "C5–C12": 1.47, "C10–C12": 1.5}, "bader_charge_e": -0.49, "bader_charges_e": {"O1": -1.03, "C2": 0.74, "C5": -0.1, "C6": -0.09, "C8": -0.09, "C10": -0.09, "C12": -0.09}, "work_function_eV": {"clean": 5.81, "with_it": 4.79}, "d_band_centre_of_the_bonded_atoms_when_clean_eV": -2.02, "largest_move_of_a_slab_atom_Å": 0.1, "wavenumbers_cm-1": "706i 109 142 162 246 289 366 409 443 453 466 598 608 656 732 738 807 817 834 869 894 907 916 931 1006 1078 1148 1209 1229 1236 1247 1307 1335 1614 2900 3007 3020 3054 3058", "structure_Å": "O1 0.00 0.00 2.12; C2 -1.05 0.71 2.41; H3 -2.26 0.01 1.69; H4 -1.53 0.47 3.38; C5 -1.12 2.15 2.02; C6 -2.30 3.01 2.08; H7 -3.20 2.71 2.62; C8 -1.86 4.44 2.04; H9 -2.35 5.15 2.71; C10 -0.35 4.43 2.02; H11 0.16 5.12 2.71; C12 0.09 3.00 2.04; H13 0.97 2.68 2.59; Ir(s) 0.30 -0.36 0.10; Ir(s) -2.50 -0.35 0.05; Ir(s) -2.50 2.41 0.04; Ir(s) 0.32 2.42 0.02; Ir(s) -2.45 5.11 0.06; Ir(s) 0.26 5.11 0.05"}}, "run_times": ["a search for a fragment's poses with the learned potential PET-MAD (93 atoms): 1,002 s on 16 vCPUs (AMD EPYC).", "a search for a step's saddles with the learned potential PET-MAD (93 atoms): 1,384 s on 16 vCPUs (AMD EPYC).", "rev-vdW-DF2 search for a saddle and its ends in our DFT code, with the learned potential PET-MAD choosing the steps (93 atoms): 881 s on 16 vCPUs (AMD EPYC).", "rev-vdW-DF2 relaxation of a slab in our DFT code (80 atoms): 58 s on 16 vCPUs (Intel Xeon).", "rev-vdW-DF2 single point on a slab in our DFT code, with a search for lower electronic states, 3 runs (80 to 93 atoms): 29 to 744 s each on 16 vCPUs (AMD EPYC, Intel Xeon).", "r²SCAN+rVV10 single point on a slab in our DFT code, with a search for lower electronic states, 2 runs (80 to 93 atoms): 193 to 304 s each on 16 vCPUs (AMD EPYC).", "optB88-vdW single point on a slab in our DFT code, with a search for lower electronic states, 2 runs (80 to 93 atoms): 49 to 246 s each on 16 vCPUs (AMD EPYC, Intel Xeon).", "RPBE single point on a slab in our DFT code, with a search for lower electronic states, 2 runs (80 to 93 atoms): 50 to 56 s each on 16 vCPUs (AMD EPYC).", "searches for saddles and their ends with a learned potential, and not DFT (93 atoms): 10 s on one shared H100.", "rev-vdW-DF2 force constants of an adsorbate by finite differences in our DFT code, 3 runs (93 atoms): 942 to 1,065 s each on 16 vCPUs (AMD EPYC, Intel Xeon)."]}